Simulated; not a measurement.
{"material": "amorphous Ge₃₂Se₃₉Te₂₉", "nominal_atomic_percent": {"Ge": 32.0, "Se": 39.0, "Te": 29.0}, "how_its_cells_were_made": "A learned potential (a NEP) cooled 6 melts of about 100 atoms (starting temperature 1200 K) at 0.7 K/ps, under 0.3 GPa, and another, PET-MAD, annealed them. VASP, in r²SCAN+rVV10 without spin, then relaxed each glass's atoms and volume at 0 K. The melts were cooled under a load, which was chosen to bring six trial glasses near their measured densities. So fast a quench leaves more disorder than a real glass has, and the composition may really crystallise or unmix.", "cell": "Number 4 of 6. One cell's values scatter about the glass's.", "atoms_in_the_cell": {"Ge": 32, "Se": 39, "Te": 29}, "structure": {"method": "A learned potential's quench, last relaxed in r²SCAN+rVV10 by our DFT code.", "cubic_cell_side_angstrom": 14.749, "positions_angstrom": {"Ge": [[0.35, 11.57, 5.73], [6.4, 9.9, 11.84], [1.6, 9.67, 6.67], [4.92, 11.61, 0.69], [3.27, 10.74, 3.94], [3.81, 3.24, 14.42], [3.53, 2.35, 7.06], [12.03, 13.62, 12.18], [8.69, 13.82, 6.12], [2.73, 8.39, 3.43], [2.57, 14.11, 13.87], [10.08, 7.33, 10.69], [7.91, 1.67, 3.57], [8.2, 3.13, 11.59], [8.37, 7.35, 3.99], [4.24, 2.16, 10.81], [11.89, 12.86, 4.51], [5.0, 0.08, 13.56], [1.66, 6.1, 0.6], [11.88, 14.03, 7.97], [12.33, 12.13, 0.81], [5.49, 0.37, 5.62], [6.62, 7.73, 8.92], [13.02, 3.7, 9.12], [10.96, 4.42, 12.07], [3.25, 8.86, 10.03], [12.92, 6.97, 6.91], [11.09, 0.98, 11.36], [2.36, 5.96, 12.05], [9.32, 8.27, 7.32], [14.37, 13.58, 13.02], [0.5, 4.27, 6.83]], "Se": [[12.16, 6.39, 11.78], [9.75, 4.06, 10.04], [1.54, 8.36, 1.35], [0.29, 5.86, 13.5], [10.19, 8.41, 5.12], [6.45, 13.25, 6.73], [14.68, 5.89, 8.48], [9.0, 4.4, 13.46], [7.51, 9.73, 7.91], [8.74, 0.82, 11.82], [8.13, 6.25, 7.8], [4.71, 10.73, 10.28], [2.56, 2.42, 12.57], [6.15, 0.09, 3.35], [3.13, 0.47, 5.61], [5.9, 2.31, 6.97], [8.61, 7.44, 1.61], [1.27, 11.95, 3.53], [11.27, 1.4, 8.98], [11.47, 11.85, 10.79], [2.71, 4.33, 6.0], [1.15, 9.47, 8.99], [3.88, 5.65, 14.3], [14.49, 2.25, 7.77], [1.35, 7.7, 5.29], [2.54, 8.41, 12.22], [12.37, 2.58, 12.57], [1.62, 13.58, 11.71], [13.13, 13.54, 2.59], [2.5, 2.26, 9.21], [8.89, 1.45, 5.78], [9.78, 12.9, 8.03], [10.89, 13.54, 14.29], [6.78, 7.59, 11.3], [5.3, 11.5, 3.02], [12.82, 10.93, 5.56], [2.67, 11.95, 0.21], [12.37, 0.07, 5.77], [5.93, 2.17, 14.33]], "Te": [[0.93, 4.29, 2.34], [11.5, 8.67, 8.71], [11.49, 4.58, 6.87], [4.18, 7.02, 8.42], [10.02, 9.09, 12.69], [8.73, 11.21, 11.52], [0.97, 13.48, 7.35], [6.59, 3.89, 3.33], [9.38, 12.43, 4.02], [14.17, 11.17, 14.06], [5.28, 14.56, 11.0], [6.74, 13.24, 14.61], [13.07, 6.56, 2.4], [9.45, 1.14, 1.54], [3.19, 2.63, 2.09], [6.18, 8.25, 5.02], [4.82, 6.98, 2.94], [13.76, 12.62, 9.1], [11.18, 10.04, 1.92], [13.43, 4.33, 4.9], [3.93, 10.72, 6.43], [0.43, 0.51, 0.13], [5.54, 9.23, 14.43], [11.84, 2.3, 2.07], [5.96, 4.08, 10.65], [11.38, 4.84, 0.99], [8.96, 4.88, 4.38], [12.34, 8.19, 0.2], [8.11, 9.84, 0.96]]}}, "density": {"method": "The volume that VASP's r²SCAN+rVV10 gave after the learned potential's quench.", "known_error": "It was about 4% under the measured density in 32 chalcogenide glasses and films.", "g_per_cm3": 4.71}, "thermal_conductivity": {"method": "Calculated by the harmonic theory of Allen and Feldman, in r²SCAN+rVV10 without spin, by our plane-wave PAW DFT code. That relaxed the cell's atoms again at its volume, to 0.003 eV/Å, and found its force constants by perturbation theory, at 300 eV and Γ. They were interpolated to 4×4×4 wavevectors, with the long-ranged forces of the Born charges. A mode's diffusivity sums its couplings to the others by the heat flux, and we gave that sum's delta function a Gaussian's standard deviation of 0.36 meV, which is four spacings of the lower half of the modes. The modes have Bose–Einstein statistics, and the structure is frozen at every temperature. Anharmonicity, the long free paths of sound waves, any electrons' heat and a film's interfaces are left out.", "known_error": "It usually reads low, and it failed its check on changes. For about 35 chalcogenide glasses and films at room temperature, it gave a median of about 0.75 of the measured value, and 0.6 to 1.15 for eight in ten. Most bulk selenides read about 0.7, as did Ge₂Sb₂Te₅, the best-measured film, while one laboratory's films and two Te-rich glasses mostly read high. It followed the changes among bulk Ge–Ga–Se glasses, but among like tellurides it did worse than assuming none. Other temperatures are unchecked, and many such glasses soften or crystallise below 600 K.", "at_300_k_w_per_m_k": 0.142, "along_x_y_and_z_at_300_k_w_per_m_k": [0.161, 0.12, 0.147], "by_temperature_w_per_m_k": {"100 K": 0.13, "150 K": 0.137, "200 K": 0.14, "250 K": 0.142, "300 K": 0.142, "400 K": 0.143, "500 K": 0.144, "600 K": 0.144}}, "dielectric_response": {"method": "Perturbation theory in r²SCAN+rVV10 by our DFT code, on one shifted k-point, with the ions' part from the harmonic modes at Γ. One soft mode can dominate that part in a cell.", "known_error": "These weren't checked against measurements, and defect levels in a quenched cell's gap can inflate them. In 99 chalcogenide cells the electronic constant was a median 6% above that of a method in VASP, and the static one 9%. In this cell, the program warned that the k-points may be too few for this response.", "electronic_dielectric_constant": 9.33, "static_dielectric_constant": 15.5, "mean_born_charges_e": {"Ge": 2.24, "Se": -1.5, "Te": -0.45}}, "run_times": ["r²SCAN+rVV10 relaxation, perturbation theory with a field and Allen–Feldman sums in our DFT code (100 atoms): 1,140 s on 16 vCPUs (AMD EPYC)."]}